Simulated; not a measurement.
{"material": "amorphous Hf₆₀Al₁₉Zr₁₆Ti₅ oxide", "nominal_atomic_percent": {"Al": 6.54, "Hf": 20.65, "O": 65.58, "Ti": 1.72, "Zr": 5.51}, "how_its_cells_were_made": "The learned potential PET-MAD-S 1.6 cooled 6 melts of about 99 atoms (starting temperature 3900 to 4400 K) at 85 to 290 K/ps, with its pressure corrected to DFT's, to 45% of their starting temperature, and then to 300 K in a few ps. VASP, in r²SCAN+rVV10 without spin, then relaxed each glass's atoms and volume at 0 K. Springs kept the hot anions from pairing. So fast a quench leaves more disorder than a real glass has, and the composition may really crystallise or unmix.", "cells": 6, "density": {"method": "The volume that VASP's r²SCAN+rVV10 gave after the learned potential's quench.", "known_error": "It was 4% from the measured density (root mean square) in 45 oxide glasses and dense films.", "g_per_cm3": 7.53}, "thermal_conductivity": {"method": "Calculated by the harmonic theory of Allen and Feldman, in r²SCAN+rVV10 without spin, by our plane-wave PAW DFT code. That relaxed each cell's atoms again at its volume, to 0.003 eV/Å, and found its force constants by perturbation theory, at 500 eV and Γ. They were interpolated to 4×4×4 wavevectors, with the long-ranged forces of the Born charges. A mode's diffusivity sums its couplings to the others by the heat flux, and we gave that sum's delta function a Gaussian's standard deviation of 1.2 meV, which is four spacings of the lower half of the modes. The modes have Bose–Einstein statistics, and the structure is frozen at every temperature. Anharmonicity, the long free paths of sound waves, any electrons' heat and a film's interfaces are left out.", "known_error": "It usually reads low, and it failed its check on films. For about 55 bulk oxide glasses at room temperature, it gave a median 0.8 of the measured value, and 0.65 to 1.1 for eight in ten. About a quarter of those were measured as diffusivities, which we multiplied by our own heat capacities. For 19 oxide and nitride films the median was 0.8 too, but that range was 0.5 to 1.6, and it predicted the changes between one laboratory's films no better than assuming none. In–Zn and In–Ga–Zn oxides read 0.45 to 0.75, and no oxide of Hf or Zr could be checked. Other temperatures are nearly unchecked, and the cold values can be much lower still, as Si₃N₄'s was at 100 K.", "numerical_tests": "In tests on three to fourteen oxide cells each, other k-points, a higher cutoff or HSE06 moved the value at 300 K by under 2%. Twice the atoms moved Al₂O₃'s by 2%, and SiO₂'s by −1 ± 8%. VASP's force constants, with our own sum, agreed within 3% in two cells.", "cautions": ["Some of these results are doubtful; see the notes after them."], "at_300_k_w_per_m_k": 0.858, "its_standard_error_over_the_cells": 0.008, "by_cell_at_300_k_w_per_m_k": {"1": 0.853, "2": 0.838, "3": 0.883, "4": 0.836, "5": 0.88, "6": 0.855}, "thermal_diffusivity_at_300_k_mm2_per_s": 0.341, "by_temperature_w_per_m_k": {"100 K": 0.394, "150 K": 0.559, "200 K": 0.689, "250 K": 0.786, "300 K": 0.858, "400 K": 0.948, "500 K": 0.999, "600 K": 1.03}, "notes_on_the_results": {"cautions": ["In cell 2, some interpolated modes away from Γ are imaginary, and are left out."]}}, "minimum_thermal_conductivity": {"method": "Cahill and Pohl's formula, for comparison, with the speeds of sound from Voigt's averages of VASP's r²SCAN+rVV10 elastic constants. For those a learned potential proposed how the ions follow a strain.", "known_error": "For about 75 oxides and nitrides, the value at 300 K was a median 1.0 times the measured one, and 0.7 to 1.6 for eight in ten. Such cells' Young's moduli average about a fifth under the measured ones, so the speeds are probably a tenth low.", "longitudinal_and_transverse_speeds_km_per_s": [5.05, 2.57], "at_300_k_w_per_m_k": 0.96, "at_high_temperature_w_per_m_k": 1.1}, "thermodynamics": {"method": "Our harmonic sums over the same r²SCAN+rVV10 modes of our DFT code, at constant volume.", "known_error": "They weren't checked against measurements. They leave out anharmonicity, expansion, the glass transition and the configurational entropy.", "heat_capacity_j_per_g_k": {"100 K": 0.131, "150 K": 0.201, "200 K": 0.258, "250 K": 0.302, "300 K": 0.334, "400 K": 0.376, "500 K": 0.4, "600 K": 0.415}, "vibrational_entropy_at_300_k_j_per_k_and_mole_of_atoms": 18.8, "zero_point_energy_mev_per_atom": 71.9}, "vibrations": {"method": "Our sums over the same harmonic r²SCAN+rVV10 modes and Allen–Feldman diffusivities of our DFT code, with the cells pooled. A participation ratio is 1 where all atoms share a mode's energy equally.", "known_error": "They weren't checked against measurements. In four cells of various glasses, VASP's wavenumbers agreed within about 5 cm⁻¹ (root mean square). So small a cell describes the lowest band poorly, and overstates a localised mode's participation ratio.", "columns": ["per cent of the modes", "their mean diffusivity in mm²/s", "per cent of the conductivity at 300 K", "their mean participation ratio at Γ", "per cent of the infrared intensity at Γ, by the Born charges of every cell"], "by_wavenumber_per_cm": {"0 to 50": [1.6, 0.872, 5.7, 0.17, 0.1], "50 to 100": [6.7, 0.491, 13.0, 0.21, 0.7], "100 to 150": [8.7, 0.388, 13.1, 0.24, 1.1], "150 to 200": [8.2, 0.335, 10.3, 0.32, 2.9], "200 to 250": [7.9, 0.291, 8.3, 0.37, 4.9], "250 to 300": [7.4, 0.297, 7.6, 0.39, 8.8], "300 to 350": [7.0, 0.303, 7.0, 0.39, 11.4], "350 to 400": [7.1, 0.315, 6.9, 0.37, 12.3], "400 to 450": [6.9, 0.311, 6.1, 0.37, 10.9], "450 to 500": [7.0, 0.302, 5.5, 0.35, 10.7], "500 to 550": [6.8, 0.289, 4.7, 0.33, 10.7], "550 to 600": [5.7, 0.284, 3.5, 0.3, 8.3], "600 to 650": [4.4, 0.297, 2.6, 0.3, 4.7], "650 to 700": [3.6, 0.331, 2.1, 0.29, 3.8], "700 to 750": [3.6, 0.289, 1.6, 0.26, 2.9], "750 to 800": [3.6, 0.244, 1.2, 0.21, 2.7], "800 to 850": [2.4, 0.188, 0.6, 0.13, 1.8], "850 to 900": [1.1, 0.091, 0.1, 0.06, 1.0], "900 to 950": [0.1, 0.116, 0.0, 0.05, 0.2], "950 to 1000": [0.1, 0.036, 0.0, 0.02, 0.2]}}, "dielectric_response": {"method": "Perturbation theory in r²SCAN+rVV10 by our DFT code, on a shifted 2×2×2 mesh, with the ions' part from the harmonic modes at Γ. One soft mode can dominate that part in a cell, so these are medians over every cell.", "known_error": "These weren't themselves checked against measurements. In 356 oxide cells both constants were a median 2% above those of a method in VASP, whose static constant erred by about 25% against measured oxides. That one was 1.6 to 1.8 times too high for five of nine films with much La or Zr, and only 0.4 to 0.6 of the four highest measured constants, those of Nb₂O₅, SrTa₂O₆, LaLuO₃ and a bismuth borate.", "electronic_dielectric_constant": 4.19, "static_dielectric_constant": 18.7, "mean_born_charges_e": {"Al": 3.02, "Hf": 4.95, "O": -2.4, "Ti": 4.58, "Zr": 5.0}}, "notes_on_the_results": {"remarks": ["1 of the 6 melts showed Bragg peaks at first, and ended amorphous only when cooled again, faster."]}, "run_times": ["r²SCAN+rVV10 relaxation, perturbation theory with a field and Allen–Feldman sums in our DFT code, 6 runs (96 to 102 atoms): 624 to 830 s each on 16 vCPUs (AMD EPYC)."]}